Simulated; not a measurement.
{"formula": "C14H13N3O3S", "space_group": "P2_1", "property": "effective masses", "method": {"name": "r²SCAN+rVV10 without spin–orbit coupling or phonons, as the bare bands' conductivity masses, averaged over each edge's carriers at 300 K", "program": "The DFT code and BoltzTraP2 26.3.1"}, "notes": ["A carrier's mass is the harmonic mean over directions.", "The distance to the next band is the least at one k-point, among the states within 0.1 eV of the edge.", "A density-of-states mass gives the effective density of states at 300 K, and can lie under the conductivity mass where a band isn't parabolic.", "Values are capped at 50 mₑ. A heavier mass is only rough, and the interpolation's noise can make it far too light.", "Coordinates of k are in the reciprocal axes of the conventional cell.", "The remaining notes are on the crystal's structure and ground state.", "In a crystal of molecules, the gap in r²SCAN+rVV10 was typically 35 to 45% narrower than by G₀W₀ in our tests."], "values": {"electron_mass_mₑ": 5.2, "electron_masses_by_direction_mₑ": {"along b": 1.9, "along a": 26, "normal to the ab plane": "over 50"}, "electron_density_of_states_mass_mₑ": 8.3, "effective_density_of_conduction_states_at_300_K_per_cm3": 6e+20, "conduction_bottom_at": "zone-boundary point k = (0, 0.5, 0)", "distance_to_the_next_conduction_band_eV": 0.0, "hole_mass_mₑ": 12, "hole_masses_by_direction_mₑ": {"along b": 4.6, "at 2° from a": 31, "at 2° from the normal to the ab plane": "over 50"}, "hole_density_of_states_mass_mₑ": 8.0, "effective_density_of_valence_states_at_300_K_per_cm3": 5.7e+20, "valence_top_at": "zone-boundary point k = (0.5, 0, −0.5)", "distance_to_the_next_valence_band_eV": 0.03}, "structure": {"cell": {"a": 10.815, "b": 5.665, "c": 11.898, "beta": 116.91}, "sites": [["C", "2a", 0.064, -0.0335, 0.1266], ["C", "2a", 0.0645, 0.1435, 0.2079], ["C", "2a", 0.1119, 0.1651, 0.6431], ["C", "2a", 0.1282, 0.1222, 0.5353], ["C", "2a", 0.1676, 0.3146, 0.2505], ["C", "2a", 0.1676, 0.9605, 0.0879], ["C", "2a", 0.1742, 0.0201, 0.7488], ["C", "2a", 0.207, 0.9317, 0.5294], ["C", "2a", 0.2501, 0.8317, 0.7402], ["C", "2a", 0.2701, 0.1328, 0.1285], ["C", "2a", 0.2705, 0.3112, 0.2102], ["C", "2a", 0.2667, 0.7843, 0.6333], ["C", "2a", 0.3538, 0.5686, 0.6523], ["C", "2a", 0.3759, 0.5, 0.2488], ["H", "2a", 0.0182, 0.3358, 0.9075], ["H", "2a", 0.0181, 0.6494, 0.7645], ["H", "2a", 0.0528, 0.3168, 0.6462], ["H", "2a", 0.0802, 0.2416, 0.4559], ["H", "2a", 0.1688, 0.821, 0.0259], ["H", "2a", 0.1662, 0.454, 0.3125], ["H", "2a", 0.1661, 0.0589, 0.8343], ["H", "2a", 0.2215, 0.9001, 0.4462], ["H", "2a", 0.3504, 0.1259, 0.098], ["H", "2a", 0.3911, 0.4822, 0.0858], ["H", "2a", 0.3856, 0.5605, 0.4229], ["H", "2a", 0.4867, 0.7467, 0.3803], ["H", "2a", 0.4978, 0.6937, 0.1918], ["O", "2a", 0.256, 0.4841, 0.8907], ["O", "2a", 0.3832, 0.4886, 0.5697], ["O", "2a", 0.4634, 0.7273, 0.9587], ["N", "2a", 0.396, 0.4689, 0.7662], ["N", "2a", 0.4146, 0.6137, 0.3563], ["N", "2a", 0.4291, 0.5554, 0.1726], ["S", "2a", 0.3468, 0.6187, 0.8548]], "relaxed_in": "r²SCAN+rVV10", "starting_structure": "a measured one from the Crystallography Open Database"}, "ground_state": {"method": "r²SCAN+rVV10", "program": "dft", "energy_above_hull_meV_per_atom": 204, "magnetic_order": "none"}, "notes_on_the_results": {"notes": ["Electrons, whose edge lies at the zone-boundary point k = (0, 0.5, 0): 1.87 mₑ along b, 25.9 along a and 130 normal to the ab plane, with a harmonic mean of 5.16. Their density-of-states mass, with all bands and valleys, is 8.28 mₑ. Two bands meet at the edge, to within 5 meV.", "Holes, whose edge lies at the zone-boundary point k = (0.5, 0, −0.5): 4.59 mₑ along b, 30.7 at 2° from a and 680 at 2° from the normal to the ab plane, with a harmonic mean of 11.9. Their density-of-states mass, with all bands and valleys, is 8.02 mₑ. At the edge's own wavevector, the next band lies 0.10 eV lower. Among the states within 0.1 eV of the edge, that vertical distance falls to about 0.03 eV.", "The remaining notes are on the crystal's structure and ground state.", "Its volume ends 6% smaller than in the measured structure from which it began. The calculation leaves out thermal and zero-point expansion."], "on_the_method": {"known_error": "We have no test on crystals of molecules or on bands as narrow as its electrons' and holes', whose masses depend strongly on the functional, and whose real carriers often hop as small polarons."}}, "run_times": {"this_property": ["r²SCAN+rVV10 single point with band energies, 6 runs (68 atoms, 16 k-points): from 20 s (bands at 1 k-point) to 2.2 min (bands at 320 k-points) on 16 vCPUs, summing to 6.8 min.", "BoltzTraP2, band interpolation and Boltzmann transport (68 atoms, 6 bands, 335 irreducible k-points): 3 s on 4 vCPUs (AMD EPYC).", "Together these used 1.8 vCPU-hours."]}}